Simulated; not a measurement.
{"formula": "Au2SbP2", "space_group": "C2/m", "property": "Mössbauer parameters", "of": {"nucleus": "197Au"}, "method": {"name": "r²SCAN", "program": "dft", "known_error": "Those of linear gold(I) were 11 to 38% too small, and those of square-planar gold(III) up to 1.9 mm/s off, most of all where the measured one is near zero."}, "notes": ["Spin–orbit coupling is left out, which can move the gradients at and beside Au and Sb. In our tests it moved some heavy elements' by next to nothing, and Bi's in Bi₂Se₃ by over half.", "The line was fitted to shifts from −1.47 to +2.45 mm/s, so one outside that range may be further off."], "caution": "The crystal's structure or ground state is in some doubt; see the notes after the results.", "structure": {"cell": {"a": 6.075, "b": 15.285, "c": 4.988, "beta": 111.64}, "sites": [["Au", "4e", 0.25, 0.25, 0], ["Au", "4h", 0, 0.1316, 0.5], ["Sb", "4i", 0.2618, 0, 0.9967], ["P", "8j", 0.1803, 0.3657, 0.6657]], "relaxed_in": "r²SCAN", "starting_structure": "a calculated one, made by putting other elements into a structure from the Materials Project or the Crystallography Open Database and relaxing it with the learned potential PET-OMat"}, "values": {"sites": {"Au1": {"isomer_shift_mm_per_s": null, "quadrupole_splitting_mm_per_s": -4.9, "Vzz_1e21_V_per_m2": -46.0, "asymmetry": 0.13, "Vzz_axis": "towards a neighbouring P"}, "Au2": {"isomer_shift_mm_per_s": null, "quadrupole_splitting_mm_per_s": -4.83, "Vzz_1e21_V_per_m2": -45.5, "asymmetry": 0.05, "Vzz_axis": "towards a neighbouring P"}}}, "ground_state": {"method": "r²SCAN", "program": "dft", "energy_above_hull_meV_per_atom": 0, "magnetic_order": "none"}, "notes_on_the_results": {"notes": ["The parameters are for atoms at rest. Velocities are for the γ ray of 77.3 keV. The splitting has the sign of eQVzz, for the ground level's tabulated quadrupole moment Q of +547 mb (Stone, IAEA, INDC(NDS)-0833, 2021). A site's number counts its element's sites in the structure's order.", "At Au1 the isomer shift comes out as +2.99 mm/s.", "At Au2 the isomer shift comes out as +3.24 mm/s.", "By Löwdin's projections in the DFT code, Au1's d orbitals hold 9.66 electrons, and dxy + dx²−y² − (dxz + dyz)/2 − dz² is +0.22, with z along the axis of Vzz; Au2's d orbitals hold 9.64 electrons, and dxy + dx²−y² − (dxz + dyz)/2 − dz² is +0.20, with z along the axis of Vzz. These counts move charge from anions to cations, so they compare only between sites with like neighbours, and to about 0.03 electron. A positive imbalance makes Vzz more positive, but uneven p orbitals, which aren't counted, often outweigh it.", "The isomer shift is against a source in Pt, from the density at the nucleus by a straight line that is fitted to the measured shifts of 12 sites. It misses those by nearly a fifth of their range, so the shift isn't given as a value.", "The remaining notes are on the crystal's structure and ground state.", "The ground state's bands, in r²SCAN, touch or overlap only slightly, and that functional can close a real gap."]}, "run_times": {"this_property": ["r²SCAN single point with electric field gradients (10 atoms, 1,911 k-points): 58 s on 16 vCPUs (Intel Xeon).", "r²SCAN single point with electric field gradients on a coarser k-mesh as a check (10 atoms, 1,029 k-points): 2.5 min on 4 vCPUs (Intel Xeon).", "r²SCAN single point (10 atoms, 432 k-points): 17 s on 16 vCPUs (AMD EPYC).", "Together these used 30 vCPU-minutes."]}}